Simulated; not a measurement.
{"formula": "LaCoHf2N4", "space_group": "Cmcm", "property": "magnetic moments under pressure", "method": {"name": "r²SCAN, from cells of slightly less and more volume with the shape and atoms relaxed, at 0 K", "program": "dft", "known_error": "In our tests of r²SCAN on three strongly magnetic metals, the net moment's fall with pressure was within 12% of the measured one in two of them, but three times too small in YFe₂, and in 29 crystals whose d ln m/d ln V was 1 or more, another meta-GGA found no magnetic order in half, and typically differed by a factor of two in the rest."}, "notes": ["The values leave out spin–orbit coupling.", "The remaining notes are on the crystal's structure and ground state.", "r²SCAN can give a metal moments that are too large, or that the real one lacks, and can choose the wrong order.", "r²SCAN puts the magnetic metals Cr, Fe and Co too low in energy beside many of their compounds, so this crystal's energy above the hull may be too high."], "caution": "The crystal's structure or ground state is in some doubt; see the notes after the results.", "values": {"log_moment_slope_with_log_volume": 0.5, "hydrostatic_bulk_modulus_GPa": 209}, "structure": {"cell": {"a": 3.283, "b": 11.008, "c": 11.142}, "sites": [["La", "4c", 0, 0.1025, 0.25], ["Co", "4c", 0, 0.8395, 0.25], ["Hf", "8f", 0, 0.3658, 0.0535], ["N", "4a", 0, 0, 0], ["N", "4c", 0, 0.4361, 0.25], ["N", "8f", 0, 0.2631, 0.6079]], "relaxed_in": "r²SCAN", "starting_structure": "a calculated one from the Alexandria database"}, "ground_state": {"method": "r²SCAN", "program": "dft", "energy_above_hull_meV_per_atom": 41, "magnetic_order": "ferromagnetic", "kind_of_order_is_decided_in_this_method": false}, "notes_on_the_results": {"notes": ["With 2% less and more volume (steps of 0.02 in ln V), and the shape and atoms relaxed, in the same magnetic order, the pressure changes by +4.36 and −3.98 GPa, which is a bulk modulus of 209 GPa. Each 1% of volume changes a by 0.32%, b by 0.29% and c by 0.38%.", "The integral of the spin density's size, which is 0.30 μB per atom, changes by −0.99% when squeezed and by +1.01% when stretched, so d ln m/d ln V is 0.50. The net moment changes by −0.003 and +0.002 μB per formula unit.", "The remaining notes are on the crystal's structure and ground state.", "The magnetic order is undecided, since the lowest states are too close to rank with confidence."]}, "run_times": {"this_property": ["r²SCAN relaxation in a fixed cell, 6 runs (16 atoms, 450 k-points, spin-polarised): from 45 s (4 steps) to 2.4 min (5 steps) on 16 vCPUs, summing to 10 min."]}}